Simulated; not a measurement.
{"material": "amorphous MgAl₂O₄", "defect": "Ti in place of Mg", "method": "These results are calculated by density functional theory, in the hybrid HSE06 unless a key names another functional. The film is modelled by 6 periodic cells, with no surface, which were chosen from 8 for a low energy and a wide gap. First the learned potential PET-MAD-S 1.6 quenched them from the melt at about 60 K/ps, with springs to keep hot anions from pairing. r²SCAN then aged each by keeping whichever of over 100 local disturbances lowered it, and r²SCAN+rVV10 relaxed it to zero stress. Plain r²SCAN then relaxed its atoms once more. Each site is a random Mg atom of a cell. The film only relaxes about the defect, and isn't melted or annealed with it, so an impurity that was there during growth may be bonded otherwise. Our plane-wave PAW DFT code relaxed each charge at fixed volume and spin, first in r²SCAN (500 eV) from distorted starts and from the neighbouring charges' structures, and then in HSE06 (450 eV) from the best of those, at the k-point (¼, ¼, ¼), with Γ too for the band edges. Spin–orbit coupling and zero-point motion are left out. Charged cells have Kumagai and Oba's correction, and vertical levels that of Gake et al., both in our own code, with the film's dielectric constants from perturbation theory in r²SCAN, at Γ in one to three of its cells.", "known_error": "In our tests, mostly on vacancies, H and main-group guests in oxides and nitrides, a site's thermodynamic level in HSE06 moved by 0.05 eV in VASP at the same structures (root mean square), by 0.2 in a cell four times as large, and by 0.2 with 60% more starts, which moved a mean of six sites by 0.1. Most hardly moved, and a few by 1 eV or more. Those starts moved HSE06's vertical levels by 0.4 eV, and formation energies in both HSE06 and r²SCAN by 0.2, apart from two sites in Si₃N₄. Where we compared them, HSE06's gaps of such cells lay from about 1.5 eV under measured ones (SiO₂ and AlN) to about 1 over (Nb₂O₅), so whether a level near an edge is in a real film's gap isn't settled.", "check_against_measurements": "In HSE06, eleven vertical levels in amorphous oxides were 0.9 eV from measured absorption, photoemission and detrapping energies (root mean square), which misses our bar of 0.6, though an absorption also has the attraction that these leave out. The error in a change was 1.2 eV, against 2.1 for predicting none. HSE06's thermodynamic levels in two silicate glasses failed against redox potentials in melts: under 80% of pairs were in order, and changes were worse than predicting none. A melt compensates each charge and these cells don't, and the errors follow the defect's charge, by about 1 eV for each unit.", "definitions": "A level is the Fermi level at which two relaxed charges are equal in energy, whatever barrier lies between them. A vertical level keeps the atoms of its first charge, and has no attraction between electron and hole. Each method's edges are its own highest filled and lowest empty levels of the same cell with nothing added. They can be tail states, and they and the film's own traps can lie on the miscoordinated atoms that a fast quench leaves. U is the level at which a charge gains an electron less that at which it loses one. It is given only at sites where every carrier is on or beside the defect, and the spin on the Ti changes in both steps with no bond between anions made or broken, so its mean needn't be the difference of the mean levels. A carrier counts as spread if under about half of it lies in a sphere of 15 atoms' volume. So small a cell can't hold a shallow, hydrogen-like state. A state with no unpaired electron is spin-restricted. Each method has its own state of each charge, which is the lowest that it found, except that one with a spread carrier has to be 0.7 eV lower to count, and one with a carrier trapped elsewhere 0.5 eV. Charges that weren't tried can be lower, as the film itself can trap further carriers. A bond is any contact within 0.45 Å of the covalent radii's sum that no third atom bridges at over 80°. Formation energies have the Fermi level at the method's own valence edge, and exchange atoms with ω-Ti and hcp Mg. They leave out what the glass itself gained, where undoing the defect shows a gain. If the Ti held all the change, its formal valence would be the charge plus 2. An atom's spin or share is that in its Voronoi cell.", "charges_tried": ["+2", "+1", "0", "−1"], "site": "5 of 6", "place_angstrom": [1.05, 0.64, 9.88], "bonds_of_the_Mg_that_was_there_in_r2scan": "O at 2.07, O at 2.09, O at 2.12, O at 2.12, O at 2.17 Å", "the_host_cells_atoms_by_number_of_bonds_in_r2scan": {"Al": {"4": 20, "5": 8, "6": 2}, "Mg": {"4": 2, "5": 10, "6": 3}, "O": {"2": 1, "3": 31, "4": 27, "5": 1}}, "structure_before_relaxing_made_from_the_r2scan_host": {"lattice_angstrom": [[10.273, 0.013, -0.194], [0.013, 10.474, -0.125], [-0.193, -0.126, 10.671]], "positions_angstrom": {"Al1": [0.0, 4.63, 5.77], "Al2": [-0.74, 8.29, 9.81], "Al3": [2.14, 2.19, 1.51], "Al4": [6.26, 0.18, 3.02], "Al5": [10.37, 5.87, 7.88], "Al6": [6.32, 7.61, 3.11], "Al7": [8.72, 0.2, 7.76], "Al8": [4.37, 4.16, 2.86], "Al9": [6.76, 8.3, 8.39], "Al10": [1.55, 3.83, 8.98], "Al11": [5.76, 2.62, 5.35], "Al12": [2.84, 1.79, 7.32], "Al13": [0.47, 4.34, 3.22], "Al14": [10.03, 9.59, 5.13], "Al15": [5.67, 7.75, 0.19], "Al16": [7.42, 4.69, 3.81], "Al17": [0.39, 2.0, 6.72], "Al18": [4.22, 7.07, 7.0], "Al19": [1.99, 5.23, 0.73], "Al20": [8.89, 7.08, 4.88], "Al21": [1.87, 9.85, 3.3], "Al22": [3.37, 7.09, 2.07], "Al23": [8.21, 9.26, 1.19], "Al24": [4.04, 2.25, 9.88], "Al25": [7.39, 5.6, 9.56], "Al26": [3.21, 9.49, 5.88], "Al27": [6.65, 3.67, 0.79], "Al28": [2.37, 7.4, 9.91], "Al29": [8.36, 1.2, 10.35], "Al30": [5.61, 0.79, 7.33], "Mg31": [6.28, 5.41, 6.61], "Mg32": [3.41, 10.07, 0.82], "Mg33": [7.96, 3.09, 7.39], "Mg34": [3.9, 9.6, 8.66], "Mg35": [5.98, 0.21, 10.63], "Mg36": [9.9, 3.89, 0.16], "Mg37": [1.71, 7.2, 4.77], "Mg38": [6.58, 9.02, 5.76], "Mg39": [1.33, 8.95, 7.93], "Mg40": [2.93, 4.34, 5.94], "Mg41": [3.59, 1.8, 4.21], "Mg42": [4.37, 4.91, 9.1], "Mg43": [9.98, 1.05, 2.37], "Mg44": [0.39, 7.25, 2.09], "O45": [5.7, 1.5, 4.0], "O46": [10.15, 7.26, 3.76], "O47": [1.33, 4.84, 7.26], "O48": [9.46, 6.09, 6.3], "O49": [1.82, 7.02, 0.8], "O50": [4.99, 0.96, 9.04], "O51": [2.54, 5.44, 9.72], "O52": [7.84, 9.97, 10.31], "O53": [6.24, 9.16, 3.88], "O54": [4.87, 9.74, 6.64], "O55": [8.09, 7.31, 9.12], "O56": [8.47, 1.66, 8.68], "O57": [9.7, 8.46, 0.71], "O58": [0.56, 7.33, 8.94], "O59": [0.38, 5.21, 1.72], "O60": [7.21, 9.8, 7.57], "O61": [4.3, 3.75, 4.61], "O62": [-0.16, 4.63, 9.3], "O63": [9.19, 4.47, 3.9], "O64": [2.23, 8.13, 3.03], "O65": [3.18, 5.26, 2.06], "O66": [3.04, 1.4, 0.02], "O67": [9.75, 0.51, 6.35], "O68": [9.53, 3.25, 6.27], "O69": [-0.35, 9.75, 8.82], "O70": [7.2, 2.04, 0.5], "O71": [3.58, 2.65, 2.39], "O72": [1.2, 8.77, 5.97], "O73": [5.58, 8.85, 9.58], "O74": [4.86, 6.79, 2.92], "O75": [3.26, 3.12, 8.54], "O76": [2.59, 0.02, 7.49], "O77": [5.27, 10.39, 1.46], "O78": [1.7, 3.54, 0.2], "O79": [7.38, 6.5, 4.08], "O80": [0.81, 2.7, 2.74], "O81": [6.86, 1.73, 6.55], "O82": [6.26, 4.2, 2.49], "O83": [1.39, 5.01, 4.65], "O84": [1.92, 0.38, 2.01], "O85": [6.06, 7.38, 7.02], "O86": [0.24, 10.21, 3.8], "O87": [3.47, 7.71, 5.59], "O88": [10.11, 1.62, 0.37], "O89": [4.01, 7.94, 0.6], "O90": [4.95, 3.56, 10.54], "O91": [1.08, 2.06, 8.36], "O92": [7.18, 4.68, 8.12], "O93": [6.96, 7.98, 1.43], "O94": [2.16, 9.3, 9.86], "O95": [4.42, 1.91, 6.47], "O96": [6.82, 4.07, 5.32], "O97": [4.34, 5.33, 7.08], "O98": [3.04, -0.04, 4.55], "O99": [5.75, 6.18, 9.93], "O100": [3.27, 7.72, 8.31], "O101": [1.92, 2.39, 5.91], "O102": [8.03, 0.1, 2.45], "O103": [8.56, 8.67, 5.49], "O104": [8.01, 4.65, 0.22], "Ti105": [1.05, 0.64, 9.88]}}, "gap_in_hse06_ev": 5.15, "gap_in_r2scan_ev": 4.05, "levels": [{"charges": "+2/+1", "above_valence_edge_in_hse06_ev": 2.61, "below_conduction_edge_in_hse06_ev": 2.54, "above_valence_edge_in_r2scan_ev": 2.08}, {"charges": "+1/0", "above_valence_edge_in_hse06_ev": 4.23, "below_conduction_edge_in_hse06_ev": 0.91, "above_valence_edge_in_r2scan_ev": 3.4}, {"charges": "0/−1", "above_valence_edge_in_hse06_ev": 5.26, "below_conduction_edge_in_hse06_ev": -0.11, "above_valence_edge_in_r2scan_ev": 4.34, "notes_on_hse06": ["Here it lies above the conduction edge, so charge −1 is at best metastable.", "Here a carrier lies mainly on the film's atoms beyond the defect's first neighbours at charge −1, in a trap that the film has anyway or that the defect made."]}], "vertical_levels": [{"from_charge": "+2", "to_charge": "+1", "above_valence_edge_in_hse06_ev": 4.04, "below_conduction_edge_in_hse06_ev": 1.11}, {"from_charge": "+1", "to_charge": "+2", "above_valence_edge_in_hse06_ev": 1.21, "below_conduction_edge_in_hse06_ev": 3.93}, {"from_charge": "0", "to_charge": "+1", "above_valence_edge_in_hse06_ev": 2.47, "below_conduction_edge_in_hse06_ev": 2.67}], "u_by_charge_in_hse06_ev": {"+1": 1.63}, "states_in_hse06": [{"charge": "+2", "unpaired_electrons": 0, "lowest_of_the_charges_tried_at_fermi_levels": "below 2.61 eV", "formation_energy_in_r2scan_ev": -4.04, "correction_included_in_hse06_ev": 0.92, "bonds_of_the_added_Ti": "O at 1.81, O at 1.84, O at 1.92, O at 1.93, O at 2.15, O at 2.51 Å", "other_minima": [{"uncorrected_energy_over_this_in_hse06_ev": 0.27, "unpaired_electrons": 0}], "unpaired_electrons_tried_in_either_method": [0], "starts": {"HSE06": 2, "r²SCAN": 8}, "largest_force_ev_per_angstrom": 0.013, "relaxed_positions_of_atoms_that_moved_over_0.15_angstrom": {"Al3": [1.99, 2.17, 1.46], "Al6": [6.48, 7.65, 2.97], "Al15": [5.61, 7.7, 0.38], "Al22": [3.35, 7.2, 1.92], "Al23": [8.35, 9.4, 1.19], "Al25": [7.28, 5.76, 9.54], "Al27": [6.9, 3.83, 0.86], "Al29": [8.69, 1.33, 10.37], "Mg35": [6.04, 0.05, 10.54], "Mg36": [9.68, 4.24, 0.27], "Mg39": [1.32, 8.83, 7.83], "Mg41": [3.71, 1.61, 3.73], "Mg43": [9.69, 1.25, 2.71], "O52": [7.92, 10.25, 10.41], "O61": [4.25, 3.6, 4.5], "O65": [3.25, 5.37, 2.15], "O66": [2.98, 1.33, -0.11], "O70": [8.29, 2.68, 0.78], "O71": [3.57, 2.73, 2.09], "O74": [5.11, 7.05, 2.16], "O76": [2.55, 0.06, 7.64], "O77": [5.34, 10.53, 1.41], "O84": [2.27, 0.49, 2.19], "O88": [10.58, 1.18, 0.2], "O89": [3.87, 8.13, 0.4], "O90": [5.28, 3.36, 10.54], "O93": [7.14, 8.15, 1.36], "O94": [1.98, 9.35, 9.83], "O95": [4.53, 1.96, 6.61], "O101": [1.92, 2.43, 6.07], "O104": [7.94, 5.16, 0.35], "Ti105": [1.2, 0.53, 9.7]}}, {"charge": "+1", "unpaired_electrons": 1, "carriers": "on or beside the defect", "lowest_of_the_charges_tried_at_fermi_levels": "above 2.61 eV and below 4.23 eV", "formation_energy_in_r2scan_ev": -1.96, "correction_included_in_hse06_ev": 0.25, "bonds_of_the_added_Ti": "O at 1.89, O at 2.00, O at 2.00, O at 2.03, O at 2.21, O at 2.50 Å", "atoms_with_most_spin": [{"atom": "Ti105", "spin": 0.89}], "unpaired_electrons_tried_in_either_method": [1], "starts": {"HSE06": 2, "r²SCAN": 12}, "largest_force_ev_per_angstrom": 0.009, "relaxed_positions_of_atoms_that_moved_over_0.15_angstrom": {"Al3": [1.99, 2.14, 1.42], "Al6": [6.48, 7.66, 2.98], "Al15": [5.61, 7.69, 0.39], "Al22": [3.35, 7.19, 1.93], "Al23": [8.34, 9.39, 1.17], "Al25": [7.27, 5.75, 9.54], "Al27": [6.88, 3.84, 0.85], "Al29": [8.71, 1.31, 10.39], "Mg35": [6.03, 0.06, 10.53], "Mg36": [9.68, 4.21, 0.25], "Mg41": [3.69, 1.6, 3.73], "Mg43": [9.85, 1.16, 2.5], "O52": [7.91, 10.23, 10.39], "O61": [4.25, 3.61, 4.5], "O70": [8.24, 2.68, 0.74], "O71": [3.56, 2.73, 2.11], "O74": [5.11, 7.03, 2.18], "O77": [5.36, 10.52, 1.42], "O84": [2.28, 0.47, 2.22], "O88": [10.54, 1.22, 0.36], "O89": [3.88, 8.12, 0.43], "O90": [5.26, 3.38, 10.53], "O93": [7.13, 8.13, 1.36], "O94": [2.01, 9.29, 9.82], "O99": [5.62, 6.24, 9.89], "O104": [7.94, 5.16, 0.35], "Ti105": [1.19, 0.51, 9.66]}}, {"charge": "0", "unpaired_electrons": 2, "carriers": "on or beside the defect", "lowest_of_the_charges_tried_at_fermi_levels": "above 4.23 eV", "formation_energy_in_r2scan_ev": 1.44, "bonds_of_the_added_Ti": "O at 2.13, O at 2.13, O at 2.23, O at 2.25, O at 2.35, O at 2.60 Å", "atoms_with_most_spin": [{"atom": "Ti105", "spin": 1.72}], "unpaired_electrons_tried_in_either_method": [0, 2], "starts": {"HSE06": 1, "r²SCAN": 15}, "largest_force_ev_per_angstrom": 0.038, "relaxed_positions_of_atoms_that_moved_over_0.15_angstrom": {"O66": [3.19, 1.41, 0.09], "O88": [9.93, 1.77, 0.45], "Ti105": [1.08, 0.64, 10.09]}}, {"charge": "−1", "unpaired_electrons": 3, "carriers": "some trapped elsewhere in the film", "formation_energy_in_r2scan_ev": 5.78, "correction_included_in_hse06_ev": 0.11, "bonds_of_the_added_Ti": "O at 2.08, O at 2.16, O at 2.21, O at 2.28, O at 2.38, O at 2.58 Å", "atoms_with_most_spin": [{"atom": "Ti105", "spin": 1.72}, {"atom": "Al16", "spin": 0.33, "from_the_added_atom_angstrom": 7.1, "bonds": "O at 1.78, O at 1.85, O at 1.89, O at 1.92 Å"}, {"atom": "Mg43", "spin": 0.14, "from_the_added_atom_angstrom": 3.8, "bonds": "O at 2.02, O at 2.04, O at 2.08, O at 2.12 Å"}], "other_minima": [{"uncorrected_energy_over_this_in_hse06_ev": 0.05, "unpaired_electrons": 3}, {"uncorrected_energy_over_this_in_hse06_ev": 0.06, "unpaired_electrons": 1}], "unpaired_electrons_tried_in_either_method": [1, 3], "starts": {"HSE06": 4, "r²SCAN": 16}, "largest_force_ev_per_angstrom": 0.018, "relaxed_positions_of_atoms_that_moved_over_0.15_angstrom": {"Al6": [6.48, 7.62, 3.02], "Al15": [5.62, 7.73, 0.42], "Al16": [7.52, 4.53, 3.73], "Al20": [8.93, 6.92, 4.84], "Al22": [3.34, 7.18, 1.92], "Mg43": [9.69, 1.32, 2.54], "O63": [9.31, 4.76, 4.12], "O66": [3.19, 1.43, 0.08], "O70": [7.01, 2.03, 0.41], "O74": [5.07, 7.08, 2.23], "O88": [9.9, 1.82, 0.49], "O89": [3.87, 8.03, 0.4], "O93": [7.18, 8.03, 1.4], "Ti105": [1.04, 0.67, 10.1]}}]}